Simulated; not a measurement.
{"film": "amorphous InGaZnO₄ (cooled at 3 K/ps)", "defect": "one added H", "method": "Plane-wave PAW DFT in VASP 6.6.1, with the potentials In_d, Ga_d_GW, Zn, O and H, at 450 eV, in a periodic amorphous cell of about 72 metal atoms, made self-consistent at the one k-point (¼, ¼, ¼). Each run begins with a rough one in PBEsol, which in a charged cell gives a BRMIX warning, as it starts from neutral atoms. Every run is a single point at a structure that r²SCAN relaxed in our DFT code, in a cell that a learned potential had quenched. A defect's structure is a minimum from a search about one site. It needn't be the lowest there, nor its charge the stable one. The cell has one defect for about 100 O, and a uniform background cancels any charge. Its O are matched to the perfect film's by the least movement, which also names any vacant site, and a distance from the defect is from the nearest of that site and its H. r²SCAN and LAK are meta-GGAs, and HSE06 is a screened hybrid. A hyperfine coupling, as ESR or ENDOR sees it, is between the cell's one unpaired electron and a nucleus, with the atoms at rest, scalar relativity and no spin–orbit coupling. It has an isotropic (Fermi contact) part and a dipolar one, and its principal values include both. The core's polarisation is included for O, and left out for the metals. The nuclear g-factors are 5.586 for ¹H, −0.758 for ¹⁷O, 1.231 for ¹¹⁵In, 1.344 for ⁶⁹Ga and 0.350 for ⁶⁷Zn, from PySCF's table. An atom's spin is that within its own sphere, so the atoms' spins add up to less than one, and H's small sphere holds only about 37% of a neutral H atom's. The spread is the share of the atoms over which the spin lies, by the participation ratio of their spins' sizes. The pattern's standard deviation is that in field of all the ESR lines together, resolved splittings included, from the couplings of all the cell's In, Ga and H, taken as those isotopes, over all directions, at a g of 2 and in a much greater field. It isn't one line's width, and where one nucleus gives most of it, ESR may see separate lines. In, Ga and Zn count as bonded to O within 2.65, 2.35 and 2.5 Å, and to H within 2.45, 2.2 and 2.25, and H to O within 1.3.", "film's_making": "The film is modelled by 8 cubic, periodic and stoichiometric cells of 168 atoms, with no surface and no hydrogen of their own. A learned potential cooled each from a melt, at 3 K/ps from 1,900 to 700 K, at no pressure. r²SCAN relaxed the cells to zero pressure, though a cube keeps a shear stress of about 1 GPa, and aged them: it put a vacancy (neutral, and +2) or a proton at each O, or a hydride beside each metal atom, relaxed, undid that and relaxed again, and kept any form that was over 0.04 eV lower with no O–O or metal–metal bond. A wider search can still find lower ones. A sputtered or ALD film isn't made so, and its structure may differ.", "known_errors": "Such a form is almost never the stable one, and many sites have none. Of about 2,100, 99% lay over the mean of the two neighbouring charges in HSE06, and a neutral H atom by 1.7 to 3.2 eV. In eight small radicals in r²SCAN, each element's largest principal values were on average within 3% of those of PySCF with all electrons. In another, whose spin lies in a p orbital of O, r²SCAN's isotropic part there was 50% too large, and HSE06's 4%. At a Zn with spin in its d shell, the core's term that is left out can exceed the isotropic coupling. In six defects' cells in r²SCAN, four k-points moved the largest isotropic coupling by at most 3%, though in three the gap closed, so a larger cell, which wasn't tried, might not hold the electron so. LAK's and HSE06's values are at r²SCAN's structure, and would differ at their own. No second code has repeated a film.", "lab_check": "Against the largest principal values at ten nuclei, of interstitial Zn in ZnSe, H in CaF₂, muonium in MgO and the radicals ZnH, GaO and InO, HSE06's median miss was 5%, with eight within 30%, which passes our bars of 15% and three quarters. r²SCAN's was 5%, and LAK's 6%. But the only Ga and In among them, in GaO and InO, were 46 and 68% too small in HSE06, 30 and 44% in r²SCAN, and 10 and 12% in LAK. We found no measured coupling of a vacancy, or in a film.", "series": "Hyperfine couplings: added H atoms in amorphous InGaZnO₄ (cooled at 3 K/ps)", "cell": {"name": "cell 2, site 106", "atoms_with_no_defect": "In24 Ga24 Zn24 O96", "side_Å": 12.95, "film's_density_g/cm³": 5.88}, "charge": "0", "hydrogen_is": "H on metal", "electrons": "one fewer than O²⁻, OH⁻, H⁻ and H₂ need, as with a neutral H atom or a hole on O", "energy_over_the_mean_of_the_two_neighbouring_charges'_forms_(at_−1,_the_one_that_was_searched_as_H⁻_on_metal)_in_HSE06_in_dft,_which_is_positive_if_this_form_is_never_the_stable_one_eV": 2.11, "spin's_spread": {"r²SCAN": 0.035, "LAK": 0.035, "HSE06": 0.032}, "atom_with_the_most_spin_in_its_sphere": {"r²SCAN": "H 168", "LAK": "O 84", "HSE06": "H 168"}, "nuclei,_which_are_any_H_and_the_atoms_with_the_most_spin_or_contact_density": [{"nucleus": "¹H of atom 168", "neighbours_(and_how_many_O_each_metal_has)": "Zn at 1.66 Å (4 O); nearest O at 2.10 and 2.19 Å", "spin_in_s,_p_and_d": {"r²SCAN": "0.207 0.001 0.000", "LAK": "0.209 0.001 0.000", "HSE06": "0.227 0.001 0.000"}, "isotropic_coupling_MHz": {"HSE06": 867}, "principal_values_MHz": {"HSE06": [864, 866, 869]}}, {"nucleus": "¹⁷O of atom 84", "neighbours_(and_how_many_O_each_metal_has)": "Ga at 1.99 Å (5 O), Zn at 2.00 Å (4 O), In at 2.27 Å (6 O), In at 2.44 Å (6 O); H at 2.19 Å", "from_the_defect_Å": 2.2, "in_the_perfect_film": "Zn at 1.89 Å (4 O), Ga at 1.98 Å (5 O), In at 2.25 Å (6 O), In at 2.43 Å (7 O)", "moved_from_there_Å": 0.23, "spin_in_s,_p_and_d": {"r²SCAN": "0.008 0.190 0.000", "LAK": "0.009 0.202 0.000", "HSE06": "0.009 0.197 0.000"}, "isotropic_coupling_MHz": {"HSE06": -61}, "principal_values_MHz": {"HSE06": [-24, -24, -136]}}, {"nucleus": "¹⁷O of atom 151", "neighbours_(and_how_many_O_each_metal_has)": "Ga at 1.81 Å (4 O), Ga at 1.91 Å (6 O), In at 2.23 Å (6 O); H at 2.10 Å", "from_the_defect_Å": 2.1, "in_the_perfect_film": "Ga at 1.80 Å (4 O), Ga at 1.88 Å (4 O), In at 2.25 Å (6 O)", "moved_from_there_Å": 0.07, "spin_in_s,_p_and_d": {"r²SCAN": "0.005 0.111 0.000", "LAK": "0.005 0.119 0.000", "HSE06": "0.005 0.105 0.000"}, "isotropic_coupling_MHz": {"HSE06": -34.9}, "principal_values_MHz": {"HSE06": [-13.5, -14.3, -76.8]}}, {"nucleus": "⁶⁷Zn of atom 66", "neighbours": "O at 1.94, 2.00, 2.04 and 2.14 Å; H at 1.66 Å; nearest metal Ga at 2.80 Å", "from_the_defect_Å": 1.66, "in_the_perfect_film": "O at 1.89, 1.93, 2.06 and 2.15 Å; nearest metal Ga at 2.80 Å", "moved_from_there_Å": 0.95, "spin_in_s,_p_and_d": {"r²SCAN": "-0.008 0.015 0.084", "LAK": "-0.009 0.013 0.088", "HSE06": "-0.007 0.019 0.074"}, "isotropic_coupling_MHz": {"HSE06": -39.4}, "principal_values_MHz": {"HSE06": [-17.3, -42.0, -59.1]}}, {"nucleus": "⁶⁹Ga of atom 41", "neighbours": "O at 1.81, 1.88, 1.90 and 1.90 Å; nearest metal Ga at 3.08 Å", "from_the_defect_Å": 2.2, "in_the_perfect_film": "O at 1.80, 1.86, 1.90 and 1.90 Å; nearest metal Ga at 3.11 Å", "moved_from_there_Å": 0.04, "spin_in_s,_p_and_d": {"r²SCAN": "-0.004 -0.005 0.003", "LAK": "-0.004 -0.006 0.002", "HSE06": "-0.004 -0.005 0.003"}, "isotropic_coupling_MHz": {"HSE06": -72.5}, "principal_values_MHz": {"HSE06": [-69.5, -73.5, -74.5]}}, {"nucleus": "¹¹⁵In of atom 17", "neighbours": "O at 2.06, 2.15, 2.23, 2.25, 2.27 and 2.33 Å; nearest metal Ga at 2.96 Å", "from_the_defect_Å": 2.87, "in_the_perfect_film": "O at 2.07, 2.18, 2.21, 2.23, 2.25 and 2.25 Å; nearest metal Ga at 3.02 Å", "moved_from_there_Å": 0.15, "spin_in_s,_p_and_d": {"r²SCAN": "-0.002 -0.002 0.000", "LAK": "-0.002 -0.003 -0.001", "HSE06": "-0.002 -0.002 0.000"}, "isotropic_coupling_MHz": {"HSE06": -42.7}, "principal_values_MHz": {"HSE06": [-41.4, -42.3, -44.4]}}, {"nucleus": "⁶⁹Ga of atom 29", "neighbours": "O at 1.90, 1.92, 1.97, 1.98 and 1.99 Å; nearest metal Zn at 2.80 Å", "from_the_defect_Å": 3.74, "in_the_perfect_film": "O at 1.92, 1.93, 1.93, 1.98 and 2.01 Å; nearest metal Zn at 2.80 Å", "moved_from_there_Å": 0.13, "spin_in_s,_p_and_d": {"r²SCAN": "-0.002 -0.001 0.001", "LAK": "-0.002 -0.001 0.001", "HSE06": "-0.002 -0.001 0.001"}, "isotropic_coupling_MHz": {"HSE06": -36.2}, "principal_values_MHz": {"HSE06": [-34.4, -37.1, -37.1]}}], "ESR_pattern's_standard_deviation_mT": {"whole": {"r²SCAN": 15.5, "LAK": 15.8, "HSE06": 16.7}, "without_the_nucleus_that_adds_most": {"r²SCAN": 5.8, "LAK": 6.5, "HSE06": 6.4}}, "run_times": ["r²SCAN single point with spin, and hyperfine couplings, in VASP (169 atoms): 2,527 s on 16 vCPUs (AMD EPYC).", "LAK single point with spin, and hyperfine couplings, in VASP (169 atoms): 3,089 s on 16 vCPUs (AMD EPYC).", "HSE06 single point with spin, and hyperfine couplings, in VASP (169 atoms): 3,823 s on 32 vCPUs (AMD EPYC)."]}